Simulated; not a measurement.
{"material": "amorphous Zr₅₀N₃₅Ta₁₀B₅", "nominal_atomic_percent": {"B": 5.0, "N": 35.0, "Ta": 10.0, "Zr": 50.0}, "how_its_cells_were_made": "The learned potential PET-MAD-S 1.6 cooled 6 melts of about 100 atoms (starting temperature 4400 to 4500 K) at 120 to 370 K/ps, with its pressure corrected to DFT's, to 45% of their starting temperature, and then to 300 K in a few ps. VASP, in r²SCAN at one k-point, without spin, then relaxed each glass's atoms and volume at 0 K. Springs keep nitrogen atoms from pairing while a cell is hot, so a real melt might lose that nitrogen as gas. So fast a quench leaves more disorder than a real glass has, and the composition may really crystallise or unmix.", "cell": "Number 1 of 6. One cell's values scatter about the glass's.", "atoms_in_the_cell": {"B": 5, "N": 35, "Ta": 10, "Zr": 50}, "structure": {"method": "A learned potential's quench, relaxed in r²SCAN by VASP.", "cubic_cell_side_angstrom": 11.588, "positions_angstrom": {"B": [[10.54, 0.56, 1.49], [1.18, 4.54, 6.97], [9.18, 6.35, 2.68], [4.71, 2.41, 6.61], [4.23, 10.82, 5.27]], "N": [[6.1, 5.22, 4.04], [0.53, 3.13, 2.58], [8.83, 8.7, 11.0], [1.84, 7.65, 9.59], [9.11, 1.99, 3.46], [5.51, 10.35, 11.57], [7.41, 10.58, 4.52], [5.41, 7.2, 1.25], [5.1, 1.96, 11.25], [3.51, 5.23, 10.23], [6.24, 1.29, 3.79], [10.99, 4.12, 10.14], [2.0, 1.45, 0.17], [6.09, 8.17, 9.68], [2.06, 1.3, 4.48], [9.01, 9.87, 1.99], [1.89, 9.84, 1.67], [2.73, 2.32, 8.84], [7.9, 1.73, 6.37], [4.03, 0.64, 2.45], [0.43, 5.23, 4.19], [6.84, 10.64, 7.58], [8.92, 7.31, 8.57], [5.59, 5.44, 8.1], [2.36, 6.74, 0.87], [11.27, 7.03, 11.38], [3.32, 6.47, 6.9], [1.35, 11.0, 7.8], [1.39, 9.11, 4.29], [7.3, 5.55, 11.3], [9.23, 4.05, 5.2], [10.12, 1.73, 8.43], [7.18, 2.2, 9.47], [7.18, 7.54, 5.46], [10.15, 9.12, 4.88]], "Ta": [[4.11, 5.84, 0.66], [4.25, 4.57, 3.39], [0.89, 11.37, 0.77], [4.22, 1.79, 4.39], [10.87, 5.12, 5.91], [6.64, 3.65, 10.92], [2.37, 5.86, 5.11], [8.47, 0.08, 2.91], [2.25, 9.42, 8.65], [9.22, 2.86, 9.88]], "Zr": [[7.17, 6.28, 9.33], [8.02, 9.29, 8.93], [1.42, 8.49, 0.02], [11.26, 1.26, 3.56], [9.94, 7.97, 1.13], [1.98, 0.53, 9.73], [10.24, 4.14, 3.19], [3.26, 8.65, 5.85], [0.54, 3.01, 8.65], [0.05, 2.74, 0.39], [9.88, 2.39, 6.37], [1.44, 3.31, 4.87], [0.45, 9.82, 6.1], [4.9, 1.63, 9.01], [6.84, 0.55, 11.17], [5.62, 2.29, 1.85], [2.76, 0.73, 6.67], [10.64, 8.14, 9.68], [8.29, 8.66, 3.66], [10.07, 5.44, 8.57], [3.94, 0.09, 0.36], [6.14, 0.59, 6.01], [3.25, 3.14, 10.95], [7.37, 3.0, 4.42], [4.14, 7.03, 8.91], [1.24, 5.67, 10.5], [9.14, 10.8, 5.75], [5.38, 6.11, 6.05], [1.18, 6.92, 7.6], [7.1, 5.37, 1.9], [6.26, 9.28, 6.01], [9.52, 10.75, 11.54], [5.15, 10.12, 9.26], [3.47, 4.22, 7.93], [2.51, 8.02, 2.76], [6.65, 8.65, 0.14], [5.43, 7.36, 3.32], [5.53, 10.81, 3.26], [8.13, 5.78, 4.79], [2.42, 2.16, 2.23], [1.41, 5.2, 2.2], [11.26, 7.29, 4.06], [8.04, 0.68, 8.34], [9.47, 7.8, 6.54], [10.96, 11.42, 8.59], [6.7, 3.54, 7.68], [2.41, 10.97, 3.59], [11.13, 9.99, 2.96], [8.72, 2.39, 1.23], [9.58, 5.19, 11.57]]}}, "density": {"method": "The volume that VASP's r²SCAN gave after the learned potential's quench.", "known_error": "Against 31 measured amorphous metals it was 3% high on average, and its root-mean-square error in a change was 9%.", "g_per_cm3": 7.38}, "resistivity": {"method": "Calculated by the Kubo–Greenwood formula, in r²SCAN without spin, by our plane-wave PAW DFT code, at 500 eV on a shifted 3×3×3 mesh. The formula's delta function is broadened to a half-width of 0.1 eV at 1/e of its height. The conductivity is averaged over the axes. The structure is VASP's relaxed one, with no thermal motion, so the temperature enters only by the Fermi function. Spin–orbit coupling, localisation beyond the cell, and a real sample's impurities, voids and surfaces are left out.", "known_error": "It narrowly missed our bar on 93 measured amorphous metals with under 40% of Mn, Fe and Co. It was about 10% low on average, and the root-mean-square error of the logarithm was 26% (32% among films), against 53% for one constant. By a split made afterwards, the 71 that are based on transition metals give 21% against 28%, with 83% of clearly different pairs in the right order, where our bar is 85%. All ten that measure over 300 µΩ cm came out at 0.4 to 0.7 of that. Only one of the 93 held nitrogen, and none was a boride or phosphide of an early transition metal.", "cautions": ["Some of these results are doubtful; see the notes after them."], "at_300_k_microohm_cm": 280.0, "at_other_broadenings_microohm_cm": {"0.05 eV": 320.0, "0.2 eV": 256.0, "0.4 eV": 240.0}, "notes_on_the_results": {"cautions": ["In this cell, the program found no broadening at which the conductivity is level at 300 K.", "The ten checked alloys that were calculated at over 200 µΩ cm came out at 0.5 to 1.4 of their measured values, and mostly too low."]}}, "density_of_states": {"method": "Our sums over the same levels, in r²SCAN without spin, by our plane-wave PAW DFT code, each broadened by exp(−x²/s²) with s = 0.15 eV, and counting both spins.", "known_error": "It wasn't checked against measurements. A measured Sommerfeld coefficient is larger than the bare one, by the electrons' coupling to vibrations and spins.", "at_the_fermi_level_per_ev_and_atom": 0.47}, "run_times": ["r²SCAN ground state and Kubo–Greenwood sums in our DFT code (100 atoms): 202 s on 16 vCPUs (AMD EPYC)."]}